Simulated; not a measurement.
{"film": "amorphous Ta₃N₅", "guest": "Ta", "charge": "+3", "method": "Plane-wave PAW DFT in our DFT code, at Γ, in fixed periodic cells with one added atom of the guest. Many starts were proposed by a learned potential, and r²SCAN found every structure here, with a cutoff of 330 eV, coarse grids and a held total spin. Energies are single points at those structures, with a free spin and the program's search for lower electronic states, in r²SCAN, r²SCAN+rVV10 and PBEsol at 570 eV, and in HSE06 and DD-PBE0 at 510 eV. (The cutoffs are smooth, and the program's warnings quote their upper ends, 10% higher.) Another method may prefer another site, spin or path than r²SCAN's. DD-PBE0 is PBE0 with 1/ε∞ of exact exchange, here 0.11. A full shell with a wide gap was tested for a magnetic state only in r²SCAN. There is no spin–orbit coupling, and no thermal or zero-point term. A cell's highest filled and lowest empty Kohn–Sham levels are given where they lie at the guest, shifted for its images, which can put them outside the gap.", "cells": "The film is modelled by 5 periodic cells, with no surface, which were chosen from 8 for a low energy and a wide gap. They were quenched from the melt, with springs to keep hot anions from pairing: 3 by the learned potential NEP89, under 1 GPa, at a median of about 40 K/ps and 2 by the learned potential PET-MAD-S 1.6 at a median of about 300 K/ps. The learned potential PET-MAD-S 1.6 then annealed each briefly and kept whichever of 230 or more local disturbances lowered it, and r²SCAN+rVV10 relaxed it to zero stress. This record uses 2 of them.", "check_against_measurements": "This film and charge haven't been checked. In the method's main check, which it missed, singly charged ions' barriers in SiO₂ and As₂Se₃ were about a quarter too low. Six looser comparisons were from 56% too low to 31% too high, and four disputed or doubtful measurements were missed by factors of 2 to 9.", "known_errors": "Cells' barriers scatter by a median 21% of their mean. A missed chain leaves a barrier too high, and a missed site too low. Searched twice as hard from another seed, 11 barriers under 2.8 eV moved by a mean of 7% (37% at worst). Higher ones are usually too high: 11 moved by a mean of 12% (39% at worst), mostly downwards. The RPA, at r²SCAN's structures, differed from 113 full shells' barriers by a mean of 4%, and VASP's r²SCAN from 14 barriers by 1%. In cells four times as large, 9 barriers at charge +1 moved by a mean of 1.4%, and 3 other saddles weren't found again. Real films have rarer and deeper traps, and other defects, than a few small cells do.", "film_alone": {"atoms_in_a_cell": {"N": 70, "Ta": 42}, "density_g_per_cm3": 10.28, "r²SCAN_permittivity_at_Γ_as_a_median_of_three_cells": {"static": 42.15, "optical": 8.98}, "gap_at_Γ_eV": {"r²SCAN": 1.71, "r²SCAN+rVV10": 1.7, "PBEsol": 1.41, "HSE06": 2.33, "DD-PBE0": 2.14}}, "definitions": "A cell's barrier is the highest top on the lowest chain of hops found that takes the guest from its lowest site to a site at least 10 Å away, and counts from the lowest site. The search, in r²SCAN, pulled the guest from the low sites in many directions, ran elastic bands between some of them, converged the saddles that mattered, and relaxed to both sides of each. The other methods were run only at the first site and r²SCAN's one or two highest tops, so they can miss their own highest. It's that atom's own barrier, with no field and no other defect. The charge is the whole cell's, and the barrier has no correction for its images. The film's strain energy is that of its atoms as they stand, with the guest taken away, over the untouched film. Its lasting change compares the last site with the first, each emptied and relaxed. Two of the film's atoms count as bonded up to 0.33 Å over their covalent radii's sum, unless both are Si, Ge, B or P and they share two or more N, O or C neighbours. A bond is listed as broken or made only if their distance also changes by over 0.5 Å, and a metal's contacts with metals, Si or Ge aren't listed.", "methods_spread_percent_of_r²SCAN's": 10, "methods_agree_on_the_cells'_order": true, "rates": {"about": "log₁₀ of the rate a second of such a move, from each method's mean barrier, with an assumed prefactor of 10¹³ a second, no field, and the film and the charge unchanged. An error of 0.2 eV is 1.5 powers of ten at 400 °C.", "100 °C": {"r²SCAN": -42.5, "r²SCAN+rVV10": -42.4, "PBEsol": -38.5, "HSE06": -44.1, "DD-PBE0": -42.1, "r²SCAN's_slowest_and_fastest_cells": [-45.2, -39.7]}, "400 °C": {"r²SCAN": -17.8, "r²SCAN+rVV10": -17.7, "PBEsol": -15.5, "HSE06": -18.7, "DD-PBE0": -17.5, "r²SCAN's_slowest_and_fastest_cells": [-19.3, -16.2]}}, "by_cell": {"cell 2": {"search": "7 paths that a learned potential proposed, 308 pulls and 17 bands met 169 sites and 35 converged saddles, in 17,652 force calls, of which the last 5,063 gained little or nothing.", "r²SCAN": {"lowest_site": {"film's_bonds_changed": {"broken": {"Ta–N": 5}, "made": {"Ta–N": 7}}, "neighbours_Å": "N 1.99, N 2.01, N 2.05, N 2.08, N 2.14, N 2.46", "guest's_Bader_charge_e": 2.64, "cell's_moment_μB": 0, "film's_strain_energy_eV": 6.7}, "highest_top": {"distance_from_the_lowest_site_Å": 8.1, "film's_bonds_changed_since_then": {"broken": {"Ta–N": 12}, "made": {"Ta–N": 9}}, "neighbours_Å": "N 1.86, N 1.96, N 2.09, N 2.20, N 2.91", "guest's_Bader_charge_e": 2.25, "cell's_moment_μB": 0, "film's_strain_energy_eV": 5.38}, "hops": [{"top_eV": 1.69, "next_site_eV": 1.26, "neighbours_there_Å": "N 1.97, N 1.98, N 2.02, N 2.04, N 2.05", "guest_moves_Å": 1.2, "film's_largest_move_Å": 0.8, "lesser_sites_passed": 3}, {"top_eV": 1.77, "neighbours_at_the_top_Å": "N 2.03, N 2.06, N 2.07, N 2.08, N 2.13, N 2.81", "next_site_eV": 1.18, "neighbours_there_Å": "N 1.94, N 1.98, N 2.02, N 2.08, N 2.24, N 2.40", "guest_moves_Å": 0.8, "film's_largest_move_Å": 1.1, "lesser_sites_passed": 2}, {"top_eV": 4.31, "neighbours_at_the_top_Å": "N 1.94, N 2.04, N 2.10, N 2.12, N 2.26, N 2.75", "next_site_eV": 2.61, "neighbours_there_Å": "N 1.91, N 1.99, N 2.12, N 2.14, N 2.23, N 2.33", "guest_moves_Å": 3.6, "film's_largest_move_Å": 1.0, "lesser_sites_passed": 8}, {"top_eV": 4.26, "neighbours_at_the_top_Å": "N 2.05, N 2.05, N 2.12, N 2.17, N 2.25, N 2.29, Ta 2.57, N 2.91, N 2.97", "next_site_eV": 1.98, "guest_moves_Å": 4.9, "film's_largest_move_Å": 1.5, "lesser_sites_passed": 4}, {"top_eV": 4.31, "neighbours_at_the_top_Å": "N 1.86, N 1.96, N 2.09, N 2.20, N 2.91", "next_site_eV": 1.98, "neighbours_there_Å": "N 1.80, N 2.06, N 2.17, N 2.26, N 2.33", "guest_moves_Å": 2.4, "film's_largest_move_Å": 0.6, "lesser_sites_passed": 2}, {"top_eV": 3.76, "neighbours_at_the_top_Å": "N 1.93, N 1.94, N 2.12, N 2.21, N 2.79, N 2.79, N 2.84", "next_site_eV": 2.84, "neighbours_there_Å": "N 1.90, N 1.95, N 2.02, N 2.04, N 2.33", "guest_moves_Å": 2.0, "film's_largest_move_Å": 0.8}], "film's_bonds_changed_at_the_end": {"broken": {"Ta–N": 9}, "made": {"Ta–N": 12}}, "lasting_change_in_the_film_eV": 0.82}}}, "doubts": ["Some of these results are doubtful; see the notes after them."], "notes_on_the_results": {"doubts": ["At the lowest site in cell 1, in r²SCAN, r²SCAN+rVV10, PBEsol, HSE06 and DD-PBE0, an electron lies in the film, away from the guest.", "At the lowest site in cell 2, in r²SCAN, r²SCAN+rVV10 and PBEsol, an electron lies in the film, away from the guest."]}, "run_times": ["further relaxations at one charge, in r²SCAN at the searches' cutoff, in our DFT code, 2 runs (113 atoms): 108 to 167 s each on one H100.", "a stretch of the search for hops, in r²SCAN at the searches' cutoff, in our DFT code, 7 runs (113 atoms): 353 to 1,272 s each on one H100.", "searches for saddles and their ends with a learned potential, and not DFT, 6 runs (113 atoms): 639 to 949 s each on one shared H100.", "saddles from proposed paths, in r²SCAN at the searches' cutoff, in our DFT code, 3 runs (113 atoms): 236 to 260 s each on one H100.", "relaxations of the film with the guest taken out, in r²SCAN at the searches' cutoff, in our DFT code, 3 runs (112 atoms): 392 to 670 s each on 4 vCPUs (AMD EPYC 9755).", "single points in r²SCAN, with the search for lower states, in our DFT code, 9 runs (112 to 113 atoms): 303 to 1,796 s each on 8 vCPUs (AMD EPYC 9755).", "bands that could complete a lower chain, in r²SCAN at the searches' cutoff, in our DFT code (113 atoms): 41 s on one H100.", "single points in r²SCAN, then r²SCAN+rVV10, then PBEsol, with the search for lower states, in our DFT code, 5 runs (113 atoms): 381 to 732 s each on 8 vCPUs (AMD EPYC 9755).", "single points in HSE06, then DD-PBE0, with the search for lower states, in our DFT code, 5 runs (113 atoms): 48 to 63 s each on one H100."]}